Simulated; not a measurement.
{"formula": "RbSi3BO8", "space_group": "C2", "property": "relaxed structure and formation energy", "method": {"name": "r²SCAN", "program": "dft", "known_error": "On oxides and halides in our tests, it missed measured formation enthalpies by 0.07 eV per atom and volumes by 1% on average. Its competing phases and elements may have used any of our builds. Put on one zero, their energies agreed within 0.13 meV per atom in nine of ten, but about one magnetic run in fifty ended in another state."}, "notes": ["A learned potential took the relaxation's first steps, and DFT finished it. No distortion of lower symmetry was looked for, except any that an order of spins or orbitals brings, so the crystal may be unstable against one.", "The hull is built from a list of measured and predicted phases of these elements, in the same method. Most of those were relaxed by a learned potential and then loosely by DFT, which in a few left the potential's cell as it was.", "A label such as Si1 counts that element's sites, in the structure's order.", "The formation energy is relative to bcc Rb, diamond Si, α-rhombohedral B and O₂ molecules.", "Our list of phases has no other structure of this formula, so none was compared.", "The gap in r²SCAN is typically 20 to 30% too narrow, by our tests."], "values": {"formation_energy_eV_per_atom": -2.884, "energy_above_hull_meV_per_atom": 1, "cohesive_energy_eV_per_atom": 6.24, "band_gap_eV": 5.88, "gap_is_direct": false, "least_direct_gap_eV": 6.0, "density_g_per_cm3": 3.06, "volume_Å3_per_atom": 12.86, "magnetic_order": "none", "dimensions_of_bonding": 3, "is_polar": true, "nearest_neighbours_Å": {"B–O": 1.46, "Si–O": 1.59, "Rb–O": 2.86}, "neighbours": {"Rb": "10 O at 2.86 to 3.40 Å [2 more O at 3.88 to 3.95 Å]", "Si1, Si2 and Si3": "4 O at 1.59 to 1.65 Å [SiO₄ tetrahedron, angles 103 to 116°]", "B": "4 O (1 at 1.46, 1 at 1.47 and 2 at 1.48 Å)", "O1 and O2": "2 Si at 1.61 to 1.65 Å (144 to 148° apart) and 2 Rb at 3.00 to 3.25 Å", "O3 and O7": "2 Si at 1.62 to 1.65 Å (130 to 134° apart) and 1 Rb at 2.97 to 3.01 Å", "O4, O6 and O8": "1 B at 1.46 to 1.48 Å, 1 Si at 1.59 to 1.61 Å (B–O–Si 129 to 143°) and 1 Rb at 2.86 to 3.10 Å", "O5": "2 Si at 1.62 Å (149° apart) and 1 Rb at 3.40 Å", "O9": "1 B at 1.48 Å, 1 Si at 1.59 Å (B–O–Si 144°) and 2 Rb at 2.96 and 3.04 Å"}, "shortest_distances_of_other_pairs_Å": {"Si–Si": 2.97, "Rb–B": 3.58, "Rb–Si": 3.64}, "lowest_mixture_of_other_formulas": [{"formula": "RbSi2BO6", "space_group": "P2_12_12_1", "share_of_atoms": 0.769, "formation_energy_eV_per_atom": -2.844, "structure_is_by_analogy": true}, {"formula": "SiO2", "space_group": "P3_221", "share_of_atoms": 0.231, "formation_energy_eV_per_atom": -3.021, "structure_is_from": "the Materials Project"}], "energy_above_that_mixture_meV_per_atom": 1}, "structure": {"cell": {"a": 8.672, "b": 12.394, "c": 6.905, "beta": 115.72}, "sites": [["Rb", "4c", 0.1882, 0, 0.8412], ["Si", "4c", 0.0085, 0.3219, 0.2342], ["Si", "4c", 0.0215, 0.7145, 0.2322], ["Si", "4c", 0.2305, 0.1278, 0.3432], ["B", "4c", 0.238, 0.8924, 0.3468], ["O", "2a", 0, 0.3587, 0], ["O", "2a", 0, 0.6737, 0], ["O", "4c", 0.0485, 0.1915, 0.2619], ["O", "4c", 0.0716, 0.8381, 0.2874], ["O", "4c", 0.1607, 0.6897, 0.7638], ["O", "4c", 0.1607, 0.3887, 0.4188], ["O", "4c", 0.1677, 0.6345, 0.3976], ["O", "4c", 0.1761, 0.3425, 0.7722], ["O", "4c", 0.1923, 0.0051, 0.2716]], "relaxed_in": "r²SCAN", "before_relaxation": {"source": "a guess, made by putting other elements into another crystal's structure, and relaxing or resizing it with learned potentials", "space_group": "C2", "cell": {"a": 8.649, "b": 12.41, "c": 6.909, "beta": 115.35}, "sites": [["Rb", "4c", 0.1877, 0, 0.8413], ["Si", "4c", 0.0086, 0.3213, 0.2341], ["Si", "4c", 0.0232, 0.7136, 0.233], ["Si", "4c", 0.2303, 0.127, 0.3455], ["B", "4c", 0.2377, 0.8916, 0.348], ["O", "2a", 0, 0.3581, 0], ["O", "2a", 0, 0.6734, 0], ["O", "4c", 0.0484, 0.1911, 0.2605], ["O", "4c", 0.0716, 0.8373, 0.2886], ["O", "4c", 0.1576, 0.6876, 0.759], ["O", "4c", 0.1611, 0.3873, 0.4185], ["O", "4c", 0.1715, 0.6345, 0.3961], ["O", "4c", 0.1763, 0.3422, 0.7723], ["O", "4c", 0.1924, 0.0044, 0.2749]]}}, "notes_on_the_results": {"notes": ["Through its 4 O, Si1 shares corners with 2 Si (Si–O–Si 130 to 148°) and 2 B. Through their 4 O, Si2 and Si3 each share corners with 3 Si (Si–O–Si 130 to 149°) and 1 B. Through its 4 O, B shares corners with 4 Si. That count leaves out Rb.", "The relaxed crystal is itself among the listed phases, one built by analogy with a form of RbAlSi₃O₈.", "No moments survive from a start with parallel spins.", "The band gap is indirect, from the zone-boundary point k = (0.5, 0.5, −0.5) to Γ. The least direct gap lies at Γ. Here k is in the reciprocal axes of the conventional cell."]}, "run_times": {"relaxation_and_ground_state": ["The learned potential PET-MAD, first guess at the structure, which DFT may not use (26 atoms): 16 s on 4 vCPUs (AMD EPYC).", "r²SCAN single point, 2 runs (26 atoms): 11 s (36 k-points, spin-polarised) and 25 s (120 k-points) on 16 vCPUs.", "r²SCAN relaxation (26 atoms, 36 k-points, 6 steps): 9 s on 16 vCPUs (AMD EPYC).", "r²SCAN single point with band energies, 3 runs (26 atoms, 36 k-points): from 10 s (bands at 15 k-points) to 27 s (bands at 77 k-points) on 16 vCPUs (Intel Xeon), summing to 48 s.", "Together these used 26 vCPU-minutes."]}}